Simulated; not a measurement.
{"formula": "LaYPd5Ga2", "space_group": "P4/mmm", "property": "relaxed structure and formation energy", "method": {"name": "r²SCAN", "program": "dft", "known_error": "On alloys and other crystals with few anions or none in our tests, it missed measured formation enthalpies by 0.05 eV per atom and volumes by 1.5% on average. Its competing phases and elements may have used any of our builds. Put on one zero, their energies agreed within 0.13 meV per atom in nine of ten, but about one magnetic run in fifty ended in another state."}, "notes": ["A learned potential took the relaxation's first steps, and DFT finished it. No distortion of lower symmetry was looked for, except any that an order of spins or orbitals brings, so the crystal may be unstable against one.", "The hull is built from a list of measured and predicted phases of these elements, in the same method. Most of those were relaxed by a learned potential and then loosely by DFT, which in a few left the potential's cell as it was.", "In our tests the cohesive energies of 22 transition metals missed by 0.4 eV per atom on average, and a compound carries its elements' errors in proportion.", "The states at the Fermi level are averaged over about 0.1 eV.", "A label such as Pd1 counts that element's sites, in the structure's order.", "Our list of phases has no other structure of this formula, so none was compared."], "values": {"formation_energy_eV_per_atom": -0.819, "energy_above_hull_meV_per_atom": 73, "cohesive_energy_eV_per_atom": 4.62, "band_gap_eV": 0.0, "states_at_fermi_level_per_eV_per_atom": 0.53, "unenhanced_sommerfeld_coefficient_mJ_per_K2_per_mol_of_atoms": 1.25, "density_g_per_cm3": 8.97, "volume_Å3_per_atom": 18.5, "magnetic_order": "none", "dimensions_of_bonding": 3, "is_polar": false, "nearest_neighbours_Å": {"Pd–Ga": 2.47, "La–Pd": 3.0, "Pd–Pd": 3.0, "Y–Ga": 3.25}, "neighbours": {"La": "12 Pd at 3.00 Å [cuboctahedron]", "Y": "8 Ga at 3.25 Å and 8 Pd at 3.28 Å", "Pd1": "8 Pd at 3.00 Å and 4 La at 3.00 Å", "Pd2": "2 Ga at 2.47 Å (119° apart), 2 La at 3.00 Å, 6 Pd at 3.00 Å and 2 Y at 3.28 Å [distorted cuboctahedron]", "Ga": "4 Pd at 2.47 Å, 1 Ga at 2.47 Å and 4 Y at 3.25 Å"}, "lowest_mixture_of_other_formulas": [{"formula": "Y4Pd12Ga", "space_group": "Im-3m", "share_of_atoms": 0.472, "formation_energy_eV_per_atom": -0.91, "structure_is_from": "Alexandria"}, {"formula": "LaPd2Ga2", "space_group": "P4/nmm", "share_of_atoms": 0.417, "formation_energy_eV_per_atom": -0.87, "structure_is_from": "the Materials Project"}, {"formula": "LaPd2Ga", "space_group": "Pnma", "share_of_atoms": 0.111, "formation_energy_eV_per_atom": -0.898, "structure_is_from": "the Materials Project"}], "energy_above_that_mixture_meV_per_atom": 73}, "structure": {"cell": {"a": 4.248, "c": 9.228}, "sites": [["La", "1a", 0, 0, 0], ["Y", "1b", 0, 0, 0.5], ["Pd", "1c", 0.5, 0.5, 0], ["Pd", "4i", 0, 0.5, 0.2297], ["Ga", "2h", 0.5, 0.5, 0.366]], "relaxed_in": "r²SCAN", "before_relaxation": {"source": "a calculated one from the Alexandria database", "space_group": "P4/mmm", "cell": {"a": 4.281, "c": 9.279}, "sites": [["La", "1a", 0, 0, 0], ["Y", "1b", 0, 0, 0.5], ["Pd", "1c", 0.5, 0.5, 0], ["Pd", "4i", 0, 0.5, 0.2293], ["Ga", "2h", 0.5, 0.5, 0.3666]]}}, "notes_on_the_results": {"notes": ["The formation energy is relative to double hcp La, hcp Y (ferromagnetic in r²SCAN, unlike the real metal; the moments lower that metal by about 40 meV per Y atom), fcc Pd (ferromagnetic in r²SCAN, unlike the real metal; the moments lower that metal by about 10 meV per Pd atom) and α-Ga.", "No lower state came from starting with parallel or opposed spins."]}, "run_times": {"relaxation_and_ground_state": ["The learned potential PET-MAD, first guess at the structure, which DFT may not use (9 atoms): 9 s on 4 vCPUs (AMD EPYC).", "r²SCAN single point, 12 runs: from 7 s (9 atoms, 196 k-points, light settings) to 31 s (18 atoms, 108 k-points, spin-polarised, light settings) on 4 vCPUs, summing to 3.1 min.", "r²SCAN single point (18 atoms, 128 k-points, spin-polarised, light settings): 18 s on 16 vCPUs (AMD EPYC).", "r²SCAN relaxation (9 atoms, 256 k-points, 5 steps): 21 s on 4 vCPUs (AMD EPYC).", "r²SCAN single point with band energies (9 atoms, 294 k-points, bands at 144 k-points): 11 s on 16 vCPUs (AMD EPYC).", "Together these used 22 vCPU-minutes."]}}